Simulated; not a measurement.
{"formula": "La2NiRh2", "space_group": "Cmce", "property": "orbital make-up of the electronic states", "method": {"name": "r²SCAN, with Löwdin's projections of the states", "program": "our DFT code", "known_error": "In our tests on 61 crystals, our DFT code and VASP agreed within 0.05 eV on a centre and 1 point on a share nine times in ten, but another choice of orbitals often changes a share by 10 to 60% of itself, and typically moves a centre by 0.1 eV, or by 0.3 for an early metal's d and 0.7 for a metal's p."}, "notes": ["Our DFT code projects the states on free atoms' orbitals, made orthogonal by Löwdin's method, and our own script averages over energy, so counts and shares are approximate.", "A shell's centre is the mean energy of the middle 80% of its filled states, over all its element's atoms, and its marks are the means around their 10% and 90% points. Its count includes its share of the bonds, so a formally empty shell has one too.", "Energies are from the Fermi level, and states are counted down to −12 eV, or −17 for La 5d. A shell may have gaps between its marks, so its centre is a mean and needn't be a level. Weight in a distant band can pull a mark far out, and the centre too.", "Densities of states are of both spins, and are converged to about 5%, except beside narrow peaks and in dips. Those at the Fermi level are averaged over about 0.1 eV, so beside a steep edge they take in its tail.", "The rest of the states lies in shells that aren't named, such as most elements' outer s, or in no orbital, as between the atoms. Most metals' empty p shells aren't projected on, so their neighbours' counts and shares take in part of that weight.", "The d shell of La is wide enough to take in part of the neighbours' states, so its weight in the filled states and at the Fermi level can be too high.", "The f shell of La is empty in the free atom, so its count is mixed in from other states, and its weight in the filled states and at the Fermi level depends much on the projection."], "values": {"filled_shells": {"La 5d": {"electrons_per_atom": 2.2, "centre_eV": -2.5, "lower_mark_eV": -4.1, "upper_mark_eV": -0.7}, "La 4f": {"electrons_per_atom": 0.2, "centre_eV": -2.0, "lower_mark_eV": -3.4, "upper_mark_eV": -0.6}, "Ni 3d": {"electrons_per_atom": 8.8, "centre_eV": -1.41, "lower_mark_eV": -3.0, "upper_mark_eV": -0.5}, "Rh 4d": {"electrons_per_atom": 8.3, "centre_eV": -2.53, "lower_mark_eV": -3.7, "upper_mark_eV": -1.1}}, "states_at_the_fermi_level_per_eV_per_atom": 0.45, "mean_states_per_eV_per_atom_in_ranges_from_the_fermi_level": {"−1.5 to 0 eV": 1.4, "−0.3 to 0 eV": 0.4, "0 to 0.3 eV": 0.64, "0 to 1.5 eV": 0.83}, "shares_at_the_fermi_level_percent": {"La 5d": 34, "Ni 3d": 24, "Rh 4d": 21, "La 4f": 3, "the rest": 18}, "states_at_the_fermi_level_per_eV_per_atom_of_its_element": {"La 5d": 0.38, "La 4f": 0.032, "Ni 3d": 0.53, "Rh 4d": 0.24}}, "structure": {"cell": {"a": 5.764, "b": 9.436, "c": 7.588}, "sites": [["La", "8f", 0, 0.159, 0.4], ["Ni", "4a", 0, 0, 0], ["Rh", "8e", 0.25, 0.4023, 0.25]], "relaxed_in": "r²SCAN", "starting_structure": "a calculated one, made by putting other elements into a structure from the Materials Project or the Crystallography Open Database and relaxing it with the learned potential PET-OMat"}, "ground_state": {"method": "r²SCAN", "program": "our DFT code", "energy_above_hull_meV_per_atom": 53, "magnetic_order": "none"}, "notes_on_the_results": {"notes": ["Within 1.5 eV of the Fermi level the density of states, per eV and atom and averaged over about 0.1 eV, is highest (2.42) at −1.05 eV. Within 1.5 eV of the Fermi level it is lowest (0.37) at −0.10 eV."]}, "run_times": {"this_property": ["Our DFT code, r²SCAN single point with density of states (10 atoms, 245 k-points, 1,764-point k-mesh for the density of states): 39 s on 16 vCPUs (AMD EPYC)."]}}